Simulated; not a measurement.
{"material": "amorphous Si₄₃H₃₅C₂₂ at 2.335 g/cm³", "family": "covalent amorphous films", "design": {"base": "Si", "second": "H", "second_percent": 35, "third": "C", "third_percent": 22, "fourth": null, "fourth_percent": 0, "packing": 105}, "nominal_atomic_percent": {"C": 22.0, "H": 35.0, "Si": 43.0}, "method": "One cell of this glass, which learned potentials quenched from the melt and DFT then relaxed. One cell's values scatter about the glass's. Springs hindered gas molecules from forming while it was hot, and where there is Si they also hinder any O from bonding to C or H. The density is an input. So fast a quench leaves far more dangling bonds than a real film has, and the composition may really crystallise or unmix. VASP then calculated the cells in r²SCAN+rVV10 at one k-point, without spin. A cell counts as relaxed if no force is over 0.15 eV/Å. A learned potential proposes how the ions follow a strain or a field, and directions in which it slides are pinned. That can leave one cell's modulus a fifth too high. The moduli are Voigt's averages, an upper bound. Neighbours are counted within 0.4 Å of the sum of their covalent radii but not across four-membered rings, and their means are over the atoms other than hydrogen. The mean bond length averages each kind of bond's median, and leaves out bonds to hydrogen. The formation energy is from the elements' crystals and molecules, whose runs had their own cutoff and k-meshes, with no correction. The electrons' responses are plain r²SCAN's. The spectrum is of independent electrons on a finer mesh, with the empty bands raised by HSE06's shift. The index is at 633 nm, from ε∞ in a finite field, with that spectrum's dispersion. A defect's absorption can pull a cell's index below √ε∞.", "check_against_measurements": {"summary": "Against measurements on deposited films, at their measured densities, this method's mean error, and its root-mean-square error in a change, were: Young's modulus 15% high and 31% (9 cases, and 4 with no value); index 31% high and 76% (10 cases, and 7 with no value); dielectric constant κ 4% low and 23% (13 cases, and 1 with no value). Over amorphous materials of all sorts, they were 1% high and 2% for 50 bond lengths, and 1% high and 13% for 53 coordination numbers. The index did no better than predicting no change. No formation energy or thermal conductivity was compared.", "properties": {"Young's modulus": {"bar": "missed, with an error in a change of 31%, against a bar of 22% and 143% for predicting no change", "least_change_taken_as_resolved": "37%"}, "dielectric constant κ": {"bar": "missed, with an error in a change of 23%, against a bar of 15% and 40% for predicting no change", "least_change_taken_as_resolved": "27%"}, "mean bond length": {"bar": "missed, with an error in a change of 2.7% among films, against a bar of 2% and 22% for predicting no change", "least_change_taken_as_resolved": "4%"}, "mean coordination number": {"bar": "missed, with an error in a change of 13% (15% among films), against a bar of 10% and 69% for predicting no change", "least_change_taken_as_resolved": "17%"}}, "failed": {"refractive index": "an error in a change of 76%, against a bar of 3.5% and 18% for predicting no change"}}, "caution": "Some of these results are doubtful; see the notes after them.", "atoms_in_the_cell": {"C": 29, "H": 46, "Si": 56}, "density_g_per_cm3": 2.335, "youngs_modulus_gpa": 107.345, "mean_coordination": 4.082, "mean_bond_length_angstrom": 2.109, "formation_energy_ev_per_atom": 0.137, "pressure_gpa": 5.879, "bulk_modulus_gpa": 83.832, "shear_modulus_gpa": 41.717, "hse06_gap_between_levels_at_gamma_ev": 0.462, "failures": ["It gave no response to a field. Its ε∞ was very uneven or far too large, as a level in the gap can make it, and is left out."], "structure_from_the_learned_potential": {"cubic_cell_side_angstrom": 11.185, "positions_angstrom": {"C": [[2.471, 5.467, 0.061], [3.2, 0.066, 2.072], [0.333, 3.411, 8.739], [3.596, 2.134, 4.117], [4.705, 8.82, 9.188], [7.325, 5.858, 10.911], [10.06, 3.415, 10.707], [4.718, 8.508, 2.175], [2.007, 7.249, 2.281], [0.122, 7.472, 0.256], [9.776, 0.002, 9.605], [3.962, 2.641, 11.173], [8.689, 2.994, 2.002], [0.534, 9.976, 2.192], [3.621, 6.507, 11.158], [8.524, 5.877, 0.718], [5.109, 0.455, 8.777], [1.968, 7.507, 8.854], [11.165, 4.804, 1.905], [6.313, 0.355, 0.971], [5.241, 10.72, 4.153], [6.516, 11.01, 8.816], [11.025, 11.024, 1.339], [2.612, 9.329, 0.011], [10.692, 4.27, 9.646], [6.215, 8.268, 1.976], [2.631, 9.296, 4.367], [6.062, 1.169, 2.195], [5.553, 10.592, 0.378]], "H": [[4.632, 1.795, 11.159], [3.119, 2.483, 10.512], [7.233, 0.485, 9.3], [1.071, 2.885, 9.356], [6.535, 5.266, 0.204], [4.773, 0.568, 9.821], [10.536, 0.598, 1.948], [6.83, 9.146, 2.167], [7.221, 8.828, 10.419], [7.691, 3.313, 2.279], [6.4, 2.188, 2.054], [5.194, 4.299, 1.472], [8.015, 5.97, 1.696], [0.131, 5.047, 10.089], [9.372, 0.496, 8.721], [7.282, 0.584, 0.516], [8.967, 10.656, 10.105], [6.437, 7.962, 0.959], [6.936, 2.771, 11.123], [4.491, 3.539, 10.874], [1.409, 2.758, 0.694], [2.137, 5.114, 10.265], [0.196, 2.211, 2.643], [2.075, 0.815, 10.367], [10.773, 2.653, 11.031], [10.966, 9.492, 2.827], [8.826, 8.661, 0.406], [2.865, 4.571, 0.536], [2.711, 0.744, 1.367], [8.061, 2.066, 9.123], [6.913, 6.863, 10.845], [9.2, 2.665, 2.909], [3.599, 2.761, 1.003], [9.235, 2.847, 10.29], [6.575, 7.475, 2.632], [10.143, 0.775, 10.272], [10.242, 10.567, 0.739], [9.67, 7.615, 2.343], [0.529, 0.361, 0.673], [4.63, 0.9, 6.186], [4.54, 6.007, 10.836], [10.902, 2.627, 8.298], [8.591, 2.109, 1.372], [8.623, 7.661, 9.617], [9.918, 4.807, 9.091], [10.518, 6.843, 8.889]], "Si": [[9.556, 7.465, 0.873], [8.652, 4.413, 4.539], [1.304, 8.639, 1.164], [6.469, 5.016, 4.086], [10.908, 6.196, 6.756], [5.049, 10.574, 5.974], [3.128, 6.393, 5.726], [5.167, 2.262, 8.393], [0.138, 2.227, 5.56], [7.103, 10.68, 7.07], [8.014, 7.665, 8.271], [11.153, 10.026, 9.057], [7.219, 5.108, 9.153], [2.864, 3.706, 3.461], [4.463, 0.871, 3.101], [9.567, 4.326, 1.03], [10.77, 7.261, 4.677], [4.375, 2.537, 5.729], [6.884, 0.245, 3.673], [5.09, 7.807, 5.758], [8.869, 10.303, 3.398], [4.448, 9.095, 3.909], [5.663, 7.763, 8.002], [3.28, 8.006, 10.073], [5.133, 4.798, 5.965], [2.05, 10.593, 9.893], [3.774, 6.985, 1.797], [1.442, 7.98, 7.083], [1.343, 4.3, 7.437], [7.209, 6.788, 5.32], [4.009, 9.926, 1.105], [1.057, 6.103, 1.136], [6.971, 2.916, 9.648], [4.67, 5.026, 2.654], [1.913, 10.613, 3.255], [1.631, 0.805, 6.885], [8.504, 5.672, 7.13], [3.018, 2.61, 7.561], [1.214, 4.35, 5.07], [5.099, 5.523, 8.203], [10.047, 0.327, 5.11], [8.881, 3.262, 6.502], [8.755, 8.429, 4.734], [3.82, 10.29, 8.372], [10.687, 5.205, 3.682], [1.042, 3.256, 2.035], [7.866, 1.155, 5.603], [0.262, 7.744, 9.618], [6.105, 9.695, 10.054], [1.991, 1.263, 4.598], [11.124, 9.996, 6.742], [2.657, 9.877, 6.21], [1.82, 7.625, 4.098], [2.755, 5.985, 8.062], [8.882, 9.228, 6.89], [6.518, 2.853, 6.588]]}}, "structure_relaxed_by_dft": {"cubic_cell_side_angstrom": 11.185, "positions_angstrom": {"C": [[2.442, 5.433, 0.065], [3.183, 0.058, 2.067], [0.492, 3.551, 8.763], [3.651, 2.106, 4.146], [4.661, 8.822, 9.153], [7.339, 5.944, 10.896], [10.089, 3.47, 10.592], [4.717, 8.468, 2.164], [2.023, 7.181, 2.307], [0.115, 7.458, 0.3], [9.69, 11.158, 9.664], [3.864, 2.649, 0.013], [8.715, 2.838, 1.782], [0.556, 9.949, 2.22], [3.615, 6.459, 11.173], [8.521, 5.855, 0.724], [5.048, 0.433, 8.718], [1.953, 7.521, 8.873], [11.125, 4.708, 1.917], [6.264, 0.395, 0.887], [5.25, 10.703, 4.081], [6.483, 11.026, 8.752], [11.077, 10.954, 1.289], [2.597, 9.29, 0.036], [10.774, 4.378, 9.625], [6.227, 8.241, 1.975], [2.617, 9.252, 4.356], [6.051, 1.175, 2.129], [5.509, 10.596, 0.332]], "H": [[4.531, 1.796, 11.144], [2.993, 2.492, 10.568], [7.149, 0.527, 9.28], [1.31, 3.169, 9.393], [6.468, 5.473, 0.191], [4.708, 0.53, 9.771], [10.537, 0.544, 1.837], [6.83, 9.118, 2.227], [7.161, 8.825, 10.42], [7.833, 3.103, 2.355], [6.382, 2.201, 2.01], [5.246, 4.257, 1.502], [8.031, 5.914, 1.718], [0.162, 5.163, 10.124], [9.26, 0.443, 8.773], [7.2, 0.664, 0.378], [8.911, 10.584, 10.175], [6.467, 7.992, 0.945], [6.561, 3.112, 0.128], [4.38, 3.55, 10.882], [1.338, 2.632, 0.703], [2.118, 5.096, 10.259], [0.314, 2.137, 2.771], [2.11, 0.794, 10.471], [10.78, 2.68, 10.922], [10.983, 9.464, 2.857], [8.782, 8.605, 0.387], [2.827, 4.534, 0.547], [2.693, 0.717, 1.341], [7.892, 1.974, 9.732], [7.055, 6.991, 10.764], [9.398, 2.307, 2.451], [3.55, 2.761, 1.047], [9.285, 2.945, 10.081], [6.574, 7.411, 2.603], [10.031, 0.767, 10.328], [10.344, 10.453, 0.656], [9.627, 7.61, 2.38], [0.621, 0.279, 0.651], [4.847, 0.958, 6.166], [4.519, 5.945, 10.819], [11.135, 2.667, 8.409], [8.415, 2.128, 1.008], [8.66, 7.92, 9.594], [10.021, 4.907, 9.033], [10.492, 6.896, 8.92]], "Si": [[9.545, 7.445, 0.908], [8.628, 3.728, 4.623], [1.317, 8.587, 1.214], [6.57, 4.897, 4.242], [10.91, 6.322, 6.834], [5.103, 10.569, 5.903], [3.244, 6.534, 5.759], [5.168, 2.248, 8.393], [0.197, 2.065, 5.743], [7.137, 10.859, 6.99], [8.023, 7.862, 8.262], [11.117, 10.064, 9.088], [7.221, 5.103, 9.183], [2.907, 3.68, 3.474], [4.467, 0.868, 3.062], [9.549, 4.279, 0.953], [10.721, 7.071, 4.64], [4.45, 2.512, 5.756], [6.902, 0.212, 3.591], [5.226, 7.857, 5.694], [8.919, 10.337, 3.306], [4.437, 9.082, 3.881], [5.659, 7.798, 7.97], [3.275, 7.98, 10.089], [5.007, 4.772, 5.966], [2.028, 10.589, 9.954], [3.797, 6.918, 1.812], [1.441, 8.078, 7.111], [1.304, 4.457, 7.336], [7.279, 6.826, 5.235], [3.994, 9.906, 1.11], [1.029, 6.047, 1.176], [6.804, 2.961, 9.855], [4.762, 4.975, 2.716], [1.92, 10.612, 3.274], [1.716, 0.835, 7.089], [8.436, 5.877, 7.176], [3.063, 2.735, 7.529], [1.159, 4.09, 5.028], [5.119, 5.559, 8.169], [9.974, 0.36, 5.131], [8.895, 3.565, 6.937], [8.824, 8.432, 4.631], [3.721, 10.31, 8.363], [10.566, 4.95, 3.736], [1.06, 3.198, 2.042], [7.833, 1.401, 5.357], [0.257, 7.762, 9.662], [6.074, 9.716, 10.001], [2.129, 1.157, 4.765], [11.057, 10.07, 6.744], [2.676, 10.002, 6.12], [1.814, 7.544, 4.129], [2.783, 6.036, 8.037], [8.863, 9.314, 6.748], [6.641, 2.913, 6.683]]}}, "notes_on_the_results": {"known_limit": "A later test found that the cells of amorphous Si₄₃H₃₅C₂₂ at 2.335 g/cm³ (a packing of 105) have partly unmixed. On average, Si is 69% of the atoms in a cell's richer half and 27% in the other, where a random mix would give about 50% and 36%. The means over the cells may therefore depend on their size, and needn't be a uniform film's. "}, "run_times": ["melt and quenches on learned NEPs in LAMMPS, and an anneal on PET-MAD-S 1.6, 6 runs (131 to 132 atoms): 5,481 to 6,218 s each on 4 vCPUs (AMD EPYC, Intel Xeon).", "r²SCAN+rVV10 relaxation in VASP, 6 runs (131 to 132 atoms): 498 to 824 s each on 16 vCPUs (AMD EPYC, Intel Xeon).", "r²SCAN response to a field in VASP, with no result: 68 s on 16 vCPUs (AMD EPYC).", "r²SCAN+rVV10 elastic constants in VASP, 6 runs (131 to 132 atoms): 933 to 1,345 s each on 16 vCPUs (AMD EPYC, Intel Xeon).", "HSE06 levels in VASP, 4 runs (131 to 132 atoms): 109 to 132 s each on 16 vCPUs (AMD EPYC, Intel Xeon).", "r²SCAN optical spectrum in VASP, 4 runs (131 to 132 atoms): 377 to 510 s each on 16 vCPUs (AMD EPYC, Intel Xeon).", "r²SCAN response to a field in VASP, 3 runs (131 to 132 atoms): 1,087 to 2,911 s each on 16 vCPUs (AMD EPYC).", "r²SCAN+rVV10 force constants in VASP, 3 runs (131 to 132 atoms): 454 to 772 s each on 16 vCPUs (AMD EPYC, Intel Xeon)."]}